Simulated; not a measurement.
{"formula": "La5YIn4", "space_group": "P4/mmm", "property": "magnetic ground state among collinear orders", "method": {"name": "r²SCAN", "program": "dft", "known_error": "On metals with no moment on V to Ni or in an f shell in our tests, it told rightly whether a magnet has a net moment or is an antiferromagnet in 4 of 7, gave moments to 7 of 18 that have no magnetic order, and made weak magnets' moments several times too large. Its competing phases and elements may have used any of our builds. Put on one zero, their energies agreed within 0.13 meV per atom in nine of ten, but about one magnetic run in fifty ended in another state."}, "notes": ["The moments are spins alone, and a site's is that within a sphere whose radius is about 0.4 of its atom's shortest bond.", "A label such as La2 counts that element's sites, in the structure's order."], "caution": "Some of these results are doubtful; see the notes after them.", "values": {"magnetic_order": "antiferromagnetic", "kind_of_order_is_decided_in_this_method": true, "net_moment_μB_per_formula_unit": 0.0, "site_moments_μB": {"La2": [0.03, -0.03], "La3": [0.34, -0.34]}, "list_of_orders": [{"order": "the ground state's order (spins opposed in all of the La3–La3 pairs at 4.82 Å and all at 15.75 Å)", "energy_meV_per_magnetic_atom": -44}, {"order": "spins opposed in none of the Y–Y pairs at 3.96 Å, none of the La3–La3 pairs at 4.82 Å and all at 15.75 Å (0.6 μB on Y)", "energy_meV_per_magnetic_atom": -0.6}, {"order": "parallel spins (0.6 μB on Y)", "energy_meV_per_magnetic_atom": 0}]}, "structure": {"cell": {"a": 3.964, "c": 20.576}, "sites": [["La", "1a", 0, 0, 0], ["La", "2g", 0, 0, 0.1929], ["La", "2g", 0, 0, 0.3828], ["Y", "1d", 0.5, 0.5, 0.5], ["In", "2h", 0.5, 0.5, 0.096], ["In", "2h", 0.5, 0.5, 0.2902]], "relaxed_in": "r²SCAN", "starting_structure": "a calculated one from the Alexandria database"}, "ground_state": {"method": "r²SCAN", "program": "dft", "energy_above_hull_meV_per_atom": 81}, "notes_on_the_results": {"notes": ["By their coarse meshes of k-points, the list's energies can be several meV off.", "Spins are parallel out to 3.96 Å, and opposed in all of the La3–La3 pairs at 4.82 Å and in none at 5.61 Å. The spins form alternating (001) layers, 4.8 to 15.8 Å apart. DFT often gives a metal weak moments that the real one lacks, so this one's may not be real.", "This is the lowest state found from 22 collinear starts. The list's distances and energies, per magnetic atom, are from rougher runs with fewer k-points, on one structure close to the final one. With the two compared states relaxed and with the full k-points, this state lies 42 meV per magnetic atom below parallel spins. The list leaves out further states, from +37 up. The atoms that count as magnetic here are 2/5 of the La."]}}